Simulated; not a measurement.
{"formula": "CrPd5Sb", "space_group": "P4/mmm", "property": "Mössbauer parameters", "of": {"nucleus": "121Sb"}, "method": {"name": "r²SCAN", "program": "dft", "known_error": "In our tests its isomer shifts missed 16 measured ones by 0.5 mm/s on average, and its quadrupole couplings missed 83 measured ones of various elements, three of them Sb's, by 10% in the median."}, "notes": ["The parameters are for atoms at rest. Velocities are for the γ ray of 37.13 keV. The coupling is eQVzz, for the ground level's tabulated quadrupole moment Q of −543 mb (Stone, IAEA, INDC(NDS)-0833, 2021).", "The hyperfine field rests on the calculated magnetic order, leaves out its orbital and dipolar parts, and isn't given as a value. At Sb in Pd₂MnSb it was 15% too large (Phys. Rev. C 13, OSTI 7362589).", "The isomer shift is against InSb, from the density at the nucleus by a straight line that is fitted to the measured shifts of 16 sites. In our tests that line put InSb itself at +0.47 mm/s, and not at zero. How well it ranks similar crystals hasn't been tested.", "Spin–orbit coupling is left out, which can move the gradients at and beside Sb. In our tests it moved some heavy elements' by next to nothing, and Bi's in Bi₂Se₃ by over half.", "The gradients are those of the magnetic state, whose order, uneven filling of the orbitals or slight distortion can give a site a gradient or an asymmetry that the structure's symmetry forbids.", "The remaining notes are on the crystal's structure and ground state.", "r²SCAN puts the magnetic metals Cr, Fe and Co too low in energy beside many of their compounds, so one that has been made can seem unstable, most of all where that element is among its competing phases.", "r²SCAN can give a metal moments that are too large, or that the real one lacks, and can choose the wrong order."], "values": {"sites": {"Sb": {"isomer_shift_mm_per_s": 1.58, "quadrupole_coupling_mm_per_s": 1.83, "Vzz_1e21_V_per_m2": -4.18, "asymmetry": 0, "Vzz_axis": "along c", "contact_hyperfine_field_T": null}}}, "structure": {"cell": {"a": 3.974, "c": 7.371}, "sites": [["Cr", "1a", 0, 0, 0], ["Pd", "1c", 0.5, 0.5, 0], ["Pd", "4i", 0, 0.5, 0.2632], ["Sb", "1d", 0.5, 0.5, 0.5]], "relaxed_in": "r²SCAN", "starting_structure": "a calculated one from the Alexandria database"}, "ground_state": {"method": "r²SCAN", "program": "dft", "energy_above_hull_meV_per_atom": 25, "magnetic_order": "antiferromagnetic"}, "notes_on_the_results": {"notes": ["At Sb the calculation gives a contact hyperfine field of zero.", "By Löwdin's projections, Sb's valence shell holds 1.55 s and 3.26 p electrons, of which the p orbital along the axis of Vzz holds 1.10 electrons, and the two across it 1.08 each on average. These counts move charge from anions to cations, so they compare only between sites with like neighbours, and to about 0.03 electron. In our tests an imbalance of under 0.2 electron followed the gradient poorly. In a few test crystals an s electron was worth about −19 mm/s of shift, and a p electron +1."]}, "run_times": {"this_property": ["r²SCAN single point with electric field gradients, 2 runs (14 atoms, spin-polarised): 29 s (392 k-points) and 62 s (864 k-points) on 16 vCPUs (AMD EPYC).", "r²SCAN single point (14 atoms, 392 k-points, spin-polarised): 35 s on 16 vCPUs (AMD EPYC).", "Together these used 34 vCPU-minutes."]}}